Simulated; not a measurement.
{"formula": "TiSe3", "space_group": "P2_1/m", "property": "a calculation that gave no result", "of": {"calculation": "band gap's change with temperature"}, "method": {"name": "the non-adiabatic theory of Allen, Heine and Cardona, with r²SCAN's electrons and harmonic phonons from displaced atoms in a supercell", "program": "dft"}, "caution": "The crystal's structure or ground state is in some doubt; see the notes after the results.", "structure": {"cell": {"a": 5.328, "b": 3.551, "c": 9.28, "beta": 97.81}, "sites": [["Ti", "2e", 0.2144, 0.25, 0.3443], ["Se", "2e", 0.0465, 0.25, 0.8203], ["Se", "2e", 0.6132, 0.25, 0.8277], ["Se", "2e", 0.7371, 0.25, 0.4504]], "relaxed_in": "r²SCAN+rVV10", "starting_structure": "a calculated one from the Alexandria database"}, "ground_state": {"method": "r²SCAN+rVV10", "program": "dft", "energy_above_hull_meV_per_atom": 11, "magnetic_order": "none"}, "notes_on_the_results": {"notes": ["The long polar waves need the crystal's Born charges, which couldn't be had. In r²SCAN the least direct gap is under our limit of 0.3 eV, below which the response to a field may not be converged.", "The remaining notes are on the crystal's structure and ground state.", "In r²SCAN+rVV10, a gap as narrow as this crystal's is often half the real one, or less."]}, "run_times": {"this_calculation": ["r²SCAN single point (8 atoms, 224 k-points): 12 s on 4 vCPUs (Intel Xeon 6975P-C).", "r²SCAN DFPT permittivity and Born charges with their ground state (8 atoms, 224 k-points, further k-points of its own for the field's response): 76 s on 16 vCPUs (AMD EPYC).", "The learned potential PET-OMAD, relaxation, and quasi-harmonic phonons in supercells (8-atom unit cell): 2.2 min on 4 vCPUs (AMD EPYC).", "The learned potential PET-MAD, relaxation, and quasi-harmonic phonons in supercells (8-atom unit cell): 2.9 min on 4 vCPUs (AMD EPYC).", "r²SCAN+rVV10 single point, 4 runs (8 atoms, 224 k-points): 14 to 15 s each on 4 vCPUs (AMD EPYC), summing to 58 s.", "r²SCAN+rVV10 single point with band energies, 4 runs (8 atoms, 140 k-points): from 8 s (bands at 190 k-points) to 9 s (bands at 188 k-points) on 16 vCPUs (AMD EPYC), summing to 34 s.", "Together these used 54 vCPU-minutes."]}}